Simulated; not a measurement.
{"formula": "Ta3Nb4Co6", "space_group": "R-3m", "property": "magnetocrystalline anisotropy and orbital moments", "method": {"name": "r²SCAN with spin–orbit coupling, in the projected form, by second variation, summed by tetrahedra, without the spins' canting", "program": "dft", "known_error": "On 20 ferromagnetic metals in our tests, given their measured structures and orders, it had the measured easy direction for 16 and the anisotropy constant within a factor of two for 10, but another order can reverse its sign. r²SCAN has no unique form for spins that can tilt. On 60 random magnets with small cells, in the DFT code but with smearing, older PAW data and coarser k-meshes, the spin–orbit part in its multicollinear form, which we trust less, differed from the projected form's by a median of 21%, and had the other sign for 6."}, "notes": ["The anisotropy is for 0 K, and includes the dipolar energy. We haven't tested the orbital moments against measurements.", "An element's sites are numbered as they come in the structure.", "The remaining notes are on the crystal's structure and ground state.", "r²SCAN puts the magnetic metals Cr, Fe and Co too low in energy beside many of their compounds, so one that has been made can seem unstable, most of all where that element is among its competing phases.", "r²SCAN can give a metal moments that are too large, or that the real one lacks, and can choose the wrong order."], "caution": "Some of these results are doubtful; see the notes after them.", "structure": {"cell": {"a": 4.945, "c": 26.369}, "sites": [["Ta", "3a", 0, 0, 0], ["Ta", "6c", 0, 0, 0.4496], ["Nb", "6c", 0, 0, 0.1656], ["Nb", "6c", 0, 0, 0.3457], ["Co", "18h", 0.1629, 0.8371, 0.7453]], "relaxed_in": "r²SCAN", "starting_structure": "a calculated one from the Open Quantum Materials Database"}, "values": {"anisotropy_constant_MJ_per_m3": 0.049, "anisotropy_energy_meV_per_magnetic_atom": 0.0095, "easy_axis": "b", "hard_axis": "[1 0.50 0.05]", "direction_is_clear_of_the_k_point_error": false, "orbital_moments_μB": {"spins along b": {"Ta2": -0.013, "Nb2": -0.007, "Co": 0.072}, "spins along [1 0.50 −0.49]": {"Ta2": -0.007, "Nb2": -0.004, "Co": 0.068}}}, "ground_state": {"method": "r²SCAN", "program": "dft", "energy_above_hull_meV_per_atom": 43, "magnetic_order": "antiferromagnetic"}, "notes_on_the_results": {"notes": ["In the calculated order, spins are opposed in 2/3 of the Co–Co pairs at 2.42 Å and in 2/3 at 2.53 Å. The real crystal's pattern can be another.", "Spin–orbit coupling is added to the collinear state by second variation. In r²SCAN the spin moments within atomic spheres are Ta2 ±0.05; Nb2 ±0.07; Co ±1.13 and ±0.94 μB.", "The easiest direction comes out as b. Spins along [1 0.50 −0.49] cost 0.0095 meV per magnetic atom more, and along [1 0.50 0.05], the hardest, 0.1817. The barrier between the first two is K = 0.049 MJ/m³, to within about 0.060 from the k-points and how they are summed. K is too near its error, so which direction is easier isn't settled. The order has less symmetry than the crystal, and these directions are for one of its domains.", "In meV per magnetic atom, the energy along [1 0.50 −0.49] less that along b is made of +0.0002 from spin–orbit coupling in second variation with smearing, +0.0023 from removing the smearing and +0.0070 from the dipolar fields between the atoms (without a sample's shape). Half the change in each element's spin–orbit energy is Ta −0.0526, Nb +0.0508, Co +0.0096. That splits what two elements cause together equally between them, and would add up to the first part if second order were exact. The shares leave out what removing the smearing adds, so they are at best a rough guide to which element causes the anisotropy.", "Orbital moments are means over a site's atoms, projected on orthogonalised (Löwdin) atomic orbitals, in second variation, and positive where parallel to the atom's spin.", "The elements' parts nearly cancel, so second variation may be far off a self-consistent result.", "The dipolar part is summed over the spin density of the run without spin–orbit coupling. It leaves out each atom's field on itself, taking an atom to be all the points that lie nearest to it.", "In its projected form, r²SCAN sees the spin density only along the direction that is being tested, so a tilt of the spins away from that direction has no exchange field. Symmetry lets the spins cant when they lie along some of these directions. The projected form leaves out the energy of that canting, which can exceed the whole anisotropy, and reverse its sign.", "The finest k-mesh has 6,480 points. The directions' energies are summed on it by tetrahedra, which have no smearing but converge more slowly with the k-mesh. The density, the spin and orbital moments and the elements' shares have a Gaussian smearing of 0.1 eV. The PAW data and the cutoff, of 561 eV, are the defaults of the DFT code.", "The remaining notes are on the crystal's structure and ground state.", "Another structure of this formula, one from OQMD in space group R-3m too but with its atoms arranged differently, lies 9 meV per atom below the crystal.", "In its magnetic order, a distortion strains the crystal by up to 1.5% and shifts atoms by up to 0.01 Å, which is averaged out in the structure that is given."]}, "run_times": {"this_property": ["r²SCAN single point (13 atoms, 240 k-points, spin-polarised): 39 s on 16 vCPUs (Intel Xeon).", "NumPy and SciPy, dipolar sum over the spin density: 3 s on 16 vCPUs (Intel Xeon).", "r²SCAN single point with force-theorem magnetic anisotropy, continued from the converged state, 2 runs (13 atoms, 240 k-points, spin-polarised): 8.1 min (1,920-point k-mesh for the non-self-consistent bands) and 21 min (6,480-point k-mesh for the non-self-consistent bands) on 16 vCPUs (Intel Xeon).", "Together these used 8.0 vCPU-hours."]}}